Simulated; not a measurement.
{"formula": "Pd6AgBi2", "space_group": "C2/m", "property": "electric field gradients and quadrupole couplings", "method": {"name": "r²SCAN", "program": "our DFT code", "known_error": "In our tests on 74 crystals, 83 quadrupole couplings of various elements lay typically 10% from the measured ones, and within 25% four times in five, though small ones can be far off."}, "notes": ["The gradients are for atoms at rest. Vzz is the tensor's principal value of largest size. A coupling is the size of eQVzz/h, for the isotope's tabulated quadrupole moment Q (Stone, IAEA, INDC(NDS)-0833, 2021, and for Bi arXiv:2503.19488). A site's number counts its element's sites in the structure's order. The gradients are calculated with harder PAW data than usual, which can change the gradients at elements other than Bi by about a tenth.", "Spin–orbit coupling is left out, which can move the gradients at and beside Bi. In our tests it moved some heavy elements' by next to nothing, and Bi's in Bi₂Se₃ by over half."], "caution": "Some of these results are doubtful; see the notes after them.", "structure": {"cell": {"a": 8.824, "b": 4.271, "c": 8.548, "beta": 103.63}, "sites": [["Pd", "4i", 0.0078, 0, 0.3354], ["Pd", "4i", 0.3397, 0, 0.1025], ["Pd", "4i", 0.3415, 0, 0.4425], ["Ag", "2a", 0, 0, 0], ["Bi", "4i", 0.3161, 0, 0.7584]], "relaxed_in": "r²SCAN", "starting_structure": "a calculated one from the Alexandria database"}, "values": {"sites": {"Pd1": {"Vzz_1e21_V_per_m2": 3.54, "asymmetry": 0.68, "isotope": "105Pd", "quadrupole_coupling_size_MHz": 56.4, "highest_NQR_line_MHz": 15.7}, "Pd2": {"Vzz_1e21_V_per_m2": 3.85, "asymmetry": 0.11, "isotope": "105Pd", "quadrupole_coupling_size_MHz": 61.4, "highest_NQR_line_MHz": 18.4}, "Pd3": {"Vzz_1e21_V_per_m2": 3.56, "asymmetry": 0.59, "isotope": "105Pd", "quadrupole_coupling_size_MHz": 56.8, "highest_NQR_line_MHz": 16.1}, "Ag": {"Vzz_1e21_V_per_m2": -4.25, "asymmetry": 0.62}, "Bi": {"Vzz_1e21_V_per_m2": -5.11, "asymmetry": 0.45, "Vzz_axis": "at 19° to its shortest bond (to Pd)", "isotope": "209Bi", "quadrupole_coupling_size_MHz": 52.1, "highest_NQR_line_MHz": 8.55}}}, "ground_state": {"method": "r²SCAN", "program": "our DFT code", "energy_above_hull_meV_per_atom": 16, "magnetic_order": "none"}, "notes_on_the_results": {"notes": ["By Löwdin's projections, Bi's p orbital along the axis of Vzz holds 1.07 electrons, and the two across it 1.05 each on average. These counts move charge from anions to cations, so they compare only between sites with like neighbours, and to about 0.03 electron. In our tests an imbalance of under 0.2 electron followed the gradient poorly.", "The gradient at Pd1, Pd2 and Pd3 is what is left of large parts that cancel. In our repeats of gradients over 0.3 × 10²¹ V/m² that passed our other checks, our DFT code's and VASP's sizes differed by over a quarter at 3 of 36 sites of Pd and 12 of 55 of Pt.", "At Pd1, Pd2, Pd3 and Ag, a coarser mesh of k-points may change the gradient by up to a quarter, or by 0.04 × 10²¹ V/m² where it is small."]}, "run_times": {"this_property": ["Our DFT code, r²SCAN single point with electric field gradients, 2 runs (9 atoms, 800 eV cutoff): 53 s (1,296 k-points) and 97 s (2,560 k-points) on 16 vCPUs (AMD EPYC).", "Our DFT code, r²SCAN single point (9 atoms, 576 k-points): 17 s on 16 vCPUs (AMD EPYC).", "Together these used 45 vCPU-minutes."]}}